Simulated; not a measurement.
{"formula": "Ga7AlAs8", "space_group": "F-43m", "property": "surface energy and band edges", "of": {"face": "(1 1 1)", "terminations": ["4 Ga, with 4 As at 0.82 Å beneath it as cut", "4 As, with Ga3Al at 0.82 Å beneath it as cut"]}, "method": {"name": "r²SCAN on a slab", "program": "dft"}, "notes": ["The cut breaks 7.2 Ga–As (2.45 Å) bonds per nm², for the two new faces together.", "The slab's two sides differ, so its energy and stress are their means, and any pair of numbers is in the order of the terminations.", "The slab is bare and stoichiometric. A learned potential (PET-OMat) chose its cut."], "caution": "Some of these results are doubtful; see the notes after them.", "values": {"mean_surface_energy_J_per_m2": null, "ionisation_energy_eV": null, "electron_affinity_eV": null}, "structure": {"cell": {"a": 11.337}, "sites": [["Ga", "4a", 0, 0, 0], ["Ga", "24g", 0.0002, 0.25, 0.25], ["Al", "4b", 0.5, 0.5, 0.5], ["As", "16e", 0.3751, 0.3751, 0.3751], ["As", "16e", 0.875, 0.875, 0.875]], "relaxed_in": "r²SCAN", "starting_structure": "an ordered model of a disordered alloy, made by putting other elements into a structure from the Materials Project or the Crystallography Open Database and relaxing it with the learned potential PET-OMat", "slab": {"atoms": 96, "thickness_A": 19.6, "surface_cell": {"a": 8.02, "b": 13.89, "gamma": 90.0}}}, "ground_state": {"method": "r²SCAN", "program": "dft", "energy_above_hull_meV_per_atom": 1, "magnetic_order": "none"}, "notes_on_the_results": {"notes": ["As cut, the slab has an electric field inside, from a polar cut or from charge that passes between its sides, and it wasn't relaxed. Another termination of this face needn't have one. Such a field tilts a slab's levels, and makes its energy depend on its thickness. So its figures are unreliable, and none is given as a value.", "The remaining notes are on the crystal's structure and ground state.", "At its size, the gap in r²SCAN is typically 20 to 40% too narrow, by our tests, and can be under half the real one."], "on_the_method": {"known_error": "None applies, since it gives no value."}}, "run_times": {"this_property": ["The learned potential PET-OMat, first guess at the structure, which DFT may not use (16 atoms): 8 s on 4 vCPUs (AMD EPYC).", "The learned potential PET-OMat, screening and relaxations of candidate slabs, 4 runs (at most 128 atoms): from 45 s (1 face) to 3.4 min (7 faces) on 16 vCPUs (AMD EPYC), summing to 7.0 min.", "r²SCAN single point, 15 runs: from 17 s (48 atoms, 9 k-points, cell with vacuum) to 9.6 min (80 atoms, 28 k-points, cell with vacuum) on 16 vCPUs, summing to 34 min.", "r²SCAN single point, 8 runs: from 19 s (16 atoms, 36 k-points) to 2.9 min (16 atoms, 490 k-points) on 4 vCPUs (AMD EPYC), summing to 6.8 min.", "r²SCAN relaxation in a fixed cell, 4 runs (4 k-points, cell with vacuum): from 16 s (32 atoms, 5 steps) to 69 s (80 atoms, 4 steps) on 16 vCPUs (AMD EPYC), summing to 2.4 min.", "r²SCAN single point with band energies, 2 runs (cell with vacuum): 29 s (48 atoms, 9 k-points, bands at 11 k-points) and 2.6 min (80 atoms, 6 k-points, bands at 14 k-points) on 16 vCPUs (AMD EPYC).", "r²SCAN single point with band energies, 2 runs (16 atoms, bands at 1 k-point): 10 s (3×3×3 k-mesh) and 14 s (4×4×4 k-mesh) on 4 vCPUs (AMD EPYC).", "HSE06 single point (16 atoms, 4×4×4 k-mesh): 37 s on 16 vCPUs (AMD EPYC).", "HSE06 single point, 2 runs (4 k-points, cell with vacuum): 7.6 min (32 atoms) and 37 min (48 atoms) on 16 vCPUs (AMD EPYC).", "Together these used 25 vCPU-hours.", "These runs were for 6 cuts of its faces together."]}}